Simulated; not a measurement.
{"formula": "SrCaCuO3", "space_group": "C2/m", "property": "Bader charges", "method": {"name": "r²SCAN+U (U = 3 eV on Cu), with Bader's analysis of the density", "program": "our DFT code", "known_error": "In our tests on over 100 crystals, our DFT code's and VASP's mean charges of an element differed by 0.01 e in the median, and by about 0.3 e at most, in perchlorates, where our DFT code's match a calculation with all the electrons."}, "notes": ["Sites are numbered by element in the order of the structure's list, and are given only where an element's atoms differ by 0.05 e or more.", "A Bader charge is not an oxidation state: in a salt it's usually smaller, and in an alloy it also counts how the atoms share the space.", "Our own script averages the atoms' charges, and gives any maximum of the density on a bond between two like atoms of a non-metal or metalloid to those atoms.", "The remaining notes are on the crystal's structure and ground state.", "In our tests on ten oxides and oxychlorides of divalent Cu, the gap in r²SCAN with a U missed measured ones by 0.4 eV on average, and was from 1.0 too narrow to 0.4 too wide.", "r²SCAN+U can choose the wrong magnetic order, or give one to a crystal that really has none."], "structure": {"cell": {"a": 12.873, "b": 3.841, "c": 6.761, "beta": 105.16}, "sites": [["Sr", "4i", 0.1474, 0, 0.0755], ["Ca", "4i", 0.1495, 0, 0.5722], ["Cu", "4i", 0.4987, 0, 0.7315], ["O", "4i", 0.0008, 0, 0.2675], ["O", "4i", 0.3399, 0, 0.6591], ["O", "4i", 0.344, 0, 0.1837]], "relaxed_in": "r²SCAN+U (U = 3 eV on Cu)", "starting_structure": "a calculated one from the Alexandria database"}, "values": {"mean_charges_e": {"Sr": 1.55, "Ca": 1.56, "Cu": 0.96, "O": -1.36}, "charges_of_unlike_sites_e": {"O1": -1.3, "O2": -1.39, "O3": -1.38}, "mean_basin_volumes_Å3": {"Sr": 16.0, "Ca": 11.7, "Cu": 11.6, "O": 13.8}}, "ground_state": {"method": "r²SCAN+U", "program": "our DFT code", "energy_above_hull_meV_per_atom": 9, "magnetic_order": "antiferromagnetic"}, "run_times": {"this_property": ["Our DFT code, r²SCAN+U single point with Bader charges (24 atoms, 140 k-points, spin-polarised): 57 s on 16 vCPUs (AMD EPYC)."]}}